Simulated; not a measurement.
{"formula": "LiY3S4", "space_group": "Pm-3m", "property": "band gap", "method": {"name": "HSE06, without phonons or spin–orbit coupling", "program": "dft", "known_error": "In our tests HSE06 closed several narrow gaps, of up to 0.3 eV, and an optical one of 0.75 eV. A zero can also be false where the real crystal has a lower symmetry."}, "notes": ["The calculation keeps the crystal's symmetry, so it could miss a gap that needs orbitals or charges to order, or atoms to pair."], "values": {"band_gap_eV": 0.0}, "structure": {"cell": {"a": 5.489}, "sites": [["Li", "1a", 0, 0, 0], ["Y", "3c", 0, 0.5, 0.5], ["S", "1b", 0.5, 0.5, 0.5], ["S", "3d", 0.5, 0, 0]], "relaxed_in": "r²SCAN", "starting_structure": "a calculated one from the Alexandria database"}, "ground_state": {"method": "r²SCAN", "program": "dft", "energy_above_hull_meV_per_atom": 0, "band_gap_eV": 0.0, "magnetic_order": "none"}, "run_times": {"this_property": ["HSE06 single point with band energies (8 atoms, 5×5×5 k-mesh, bands at 4 k-points): 22 s on 16 vCPUs (Intel Xeon)."]}}